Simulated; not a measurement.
{"material": "amorphous SiO₂/largely crystalline HfO₂ with an oxide layer of 75% Y and 25% Ta", "family": "dipole layers between amorphous silica and largely crystalline hafnia", "design": {"dopant": "Y", "codopant": "Ta", "share": 25}, "added_cations_1e14_per_cm2": {"Ta": 1.81, "Y": 5.44}, "method": "Learned potentials made this structure. NEP89 quenched the two films, and PET-MAD relaxed them, and then, with every mass set to 25 u, melted the middle of the stack at 5000 K, held it at 3200 K for 4.5 ps, cooled it to 1400 K in 9 ps and then to 100 K, and relaxed it. r²SCAN at 500 eV (PAW, Γ point, dipole correction) then relaxed it for up to 12 steps, towards 0.12 eV/Å. Atoms tagged 0 stayed where the potentials put them, and those tagged 2 moved as one body. The undoped stacks' and crystalline oxides' values were calculated beforehand in the DFT code, with the same PAW files. A threshold shift is the vacuum step of a blank, which is the same stack with a layer of HfO₂, less this stack's.", "check_against_measurements": "This method missed its check: for six elements, differences between mean shifts were 0.32 V off, where 0.25 was allowed and predicting no change gives 0.44. That supports a large change's direction, and not its size. The other quantities are unchecked. Measured with Y alone, in other stacks: −0.14 V for 0.1 nm of its oxide, and −0.22 V for 0.7 nm (Zheng et al., IEEE Transactions on Electron Devices, 2022).", "limits": "There is no silicon channel, gate metal or fixed charge, and the layer was put at the interface by hand. The potentials have no explicit long-range electrostatics. PET-MAD's energies favour large dipoles more than r²SCAN's do, so it probably exaggerates differences between layers. The slab's free faces can set its gap. The melt's height is fixed by an assumed volume for each oxide, which the added thickness mostly repeats.", "note": "This is one small glass. Its step scatters from glass to glass by 0.6 to 1.2 V, depending on the layer, so only the mean of many is a prediction. A state's shares are as the DFT code divides it among the atoms, and another division would give other shares.", "zero_of_the_shifts": "The blank only adds HfO₂ to HfO₂, which should shift nothing, yet its vacuum step lies 0.26 ± 0.05 V from that of the stack with no layer, for an unknown cause. So the zero of these shifts is unsure by about that much, and those from the blank were mostly more negative than the measured ones. This layer's mean shift is negative from the blank and positive from the stack with no layer, so the calculation doesn't show which way it moves a threshold.", "threshold_shift_of_all_cells_V": {"mean": -0.205, "standard_error": 0.072, "cells": 128, "mean_from_the_stack_with_no_layer": 0.06}, "r2SCAN": {"vacuum_step_hafnia_less_silica_eV": -1.234, "slab_gap_eV": 4.312, "highest_filled_state_shares": {"Si": 0.0, "O": 0.95, "Hf": 0.05, "Y": 0.0, "Ta": 0.0}, "lowest_empty_state_shares": {"Si": 0.02, "O": 0.42, "Hf": 0.2, "Y": 0.05, "Ta": 0.31}, "threshold_shift_V": -0.162, "largest_force_left_eV_per_angstrom": 0.082, "dopants": {"Ta": {"effective_coordination_number": 4.72, "oxygen_bond_angstrom": 1.911, "share_of_its_oxygens_on_Si": 0.5, "share_of_its_oxygens_on_Hf": 0.3}, "Y": {"effective_coordination_number": 5.18, "oxygen_bond_angstrom": 2.257, "share_of_its_oxygens_on_Si": 0.36, "share_of_its_oxygens_on_Hf": 0.68}}, "Si_O_Si_bridges": 40, "oxygens_on_one_Si": 16, "O_O_bonds": 0}, "structure_from_the_learned_potentials": {"cell_angstrom": [10.5, 10.5, 29.0], "elements": "Si O O Si O O O O O O O O O O Si O O O O Si O Si O Si O O O Si O O Si O Si Si O O O O O Si O O Si Si Si Si Si O O O O O O Si Si O O O Si Si Si Si O O O O O O Si Si O O O O Hf O O Hf Hf O O Hf O O O O O Hf Hf O O Hf Hf O O Hf O O O O O Hf O O O Hf Hf Hf O O Hf O O O Hf O O O O O O O O Hf O Hf Hf Hf Hf O O O O O O O O Hf Hf Hf Hf O O O O O Y Y O O O Ta O Y O O O O Y O Ta Y Y O O O", "tags": "1001111100110100100000001010110110011001000101000001100100111100111110012212212222211111122211212111212122211212122211221122112121112212122211111111111111111111111111", "positions_angstrom": [[5.839, 5.421, 9.801], [6.033, 1.217, 6.228], [3.886, 8.082, 8.543], [4.1, 4.768, 12.268], [7.455, 2.692, 16.115], [9.655, 7.62, 10.741], [8.758, 0.612, 15.019], [6.725, 4.088, 10.125], [4.447, 2.524, 7.954], [1.002, 2.716, 5.191], [3.101, 3.462, 12.141], [0.506, 6.09, 12.313], [8.086, 0.843, 7.913], [1.434, 7.993, 9.645], [3.244, 1.565, 8.484], [6.092, 9.52, 7.76], [3.182, 6.01, 12.808], [9.304, 9.105, 7.962], [6.905, 5.936, 5.956], [1.547, 9.244, 5.794], [5.449, 5.414, 8.206], [9.769, 4.477, 8.423], [0.288, 3.91, 7.323], [2.596, 6.413, 5.917], [4.481, 1.235, 11.644], [10.462, 9.365, 5.515], [7.766, 9.913, 10.234], [6.982, 0.121, 6.93], [5.198, 4.459, 13.406], [4.532, 5.167, 10.764], [2.14, 1.703, 5.805], [8.786, 5.112, 11.351], [1.899, 10.046, 12.827], [4.805, 9.402, 8.731], [7.857, 9.764, 5.861], [9.059, 3.352, 9.314], [1.267, 9.741, 14.272], [8.753, 5.523, 7.733], [1.642, 5.239, 5.319], [3.038, 1.995, 11.521], [5.622, 3.816, 6.055], [9.032, 7.354, 5.898], [8.516, 5.862, 6.169], [7.048, 6.722, 15.107], [4.952, 2.414, 6.403], [8.719, 1.696, 16.277], [9.152, 8.893, 6.327], [4.192, 6.049, 5.898], [2.104, 0.169, 5.253], [2.278, 7.878, 5.212], [9.487, 4.816, 5.308], [2.696, 1.965, 9.944], [10.237, 10.229, 9.872], [5.515, 5.344, 6.57], [2.284, 7.912, 8.295], [5.032, 9.468, 10.351], [2.138, 6.531, 7.472], [2.01, 1.713, 7.442], [8.775, 10.243, 9.03], [0.304, 8.82, 10.451], [10.084, 5.996, 10.962], [8.191, 3.701, 10.672], [3.814, 0.082, 8.321], [1.738, 9.137, 7.398], [0.123, 5.381, 9.564], [1.037, 9.134, 11.842], [6.546, 6.783, 10.242], [8.288, 2.478, 11.668], [4.761, 10.163, 11.779], [0.465, 4.179, 5.733], [3.65, 2.209, 5.456], [6.022, 9.786, 12.701], [7.318, 10.09, 23.743], [2.07, 3.079, 23.76], [10.11, 9.95, 18.526], [2.07, 10.084, 23.748], [4.513, 6.576, 23.809], [7.35, 8.517, 19.698], [5.942, 3.08, 22.269], [9.757, 3.083, 23.806], [7.317, 3.087, 23.736], [0.697, 10.085, 22.276], [9.759, 6.586, 23.8], [8.97, 5.068, 18.456], [6.632, 7.366, 13.661], [3.75, 9.803, 15.84], [6.132, 3.095, 20.113], [4.836, 3.145, 18.384], [7.418, 4.709, 19.662], [2.07, 6.586, 23.759], [4.513, 3.074, 23.804], [0.699, 3.086, 22.285], [2.295, 4.926, 19.648], [1.056, 6.548, 20.13], [10.082, 4.834, 21.991], [9.62, 9.12, 14.834], [2.106, 8.332, 21.797], [6.115, 10.133, 20.154], [3.19, 1.865, 17.78], [5.913, 1.435, 18.16], [7.354, 8.334, 21.792], [2.016, 8.768, 16.179], [10.08, 8.336, 21.985], [3.27, 10.128, 19.481], [2.109, 4.837, 21.804], [8.612, 8.335, 23.374], [3.362, 1.327, 23.382], [7.366, 1.262, 19.595], [6.505, 6.587, 20.038], [7.356, 4.842, 21.788], [2.256, 1.408, 19.64], [4.513, 10.077, 23.807], [8.918, 8.131, 18.497], [9.759, 10.085, 23.8], [8.609, 1.334, 23.371], [7.353, 1.335, 21.785], [0.594, 1.328, 18.526], [8.627, 10.188, 19.921], [10.081, 1.338, 21.987], [4.826, 1.328, 21.985], [4.676, 3.335, 16.067], [3.656, 6.592, 19.795], [4.831, 4.831, 21.994], [3.362, 8.326, 23.382], [8.572, 0.882, 17.723], [4.949, 6.642, 18.157], [8.609, 4.834, 23.374], [2.298, 8.219, 19.626], [5.943, 10.08, 22.274], [3.465, 3.154, 19.908], [10.028, 2.673, 16.494], [0.879, 9.868, 20.14], [2.106, 1.339, 21.797], [4.829, 8.328, 21.991], [0.932, 3.251, 20.136], [7.319, 6.586, 23.753], [1.007, 8.215, 18.024], [0.7, 6.585, 22.282], [5.948, 6.581, 22.279], [3.365, 4.828, 23.387], [10.145, 3.214, 18.487], [8.852, 9.322, 13.044], [6.073, 4.839, 18.168], [8.592, 2.913, 19.72], [3.54, 4.854, 17.877], [1.03, 4.646, 17.905], [2.407, 3.552, 16.45], [4.673, 10.149, 17.868], [7.318, 5.132, 15.066], [1.958, 1.1, 12.363], [5.676, 7.007, 16.006], [1.612, 6.261, 13.886], [3.408, 8.028, 17.702], [4.769, 8.401, 14.416], [0.118, 9.795, 16.488], [6.315, 2.028, 13.869], [8.378, 7.593, 15.643], [6.001, 8.395, 18.219], [7.435, 8.162, 11.574], [3.49, 9.506, 12.657], [6.147, 3.526, 14.9], [7.796, 0.837, 12.88], [9.97, 6.643, 17.375], [1.59, 4.706, 14.772], [0.444, 7.361, 15.191], [2.877, 7.441, 14.864]]}, "structure_after_r2SCAN": {"cell_angstrom": [10.5, 10.5, 29.0], "elements": "Si O O Si O O O O O O O O O O Si O O O O Si O Si O Si O O O Si O O Si O Si Si O O O O O Si O O Si Si Si Si Si O O O O O O Si Si O O O Si Si Si Si O O O O O O Si Si O O O O Hf O O Hf Hf O O Hf O O O O O Hf Hf O O Hf Hf O O Hf O O O O O Hf O O O Hf Hf Hf O O Hf O O O Hf O O O O O O O O Hf O Hf Hf Hf Hf O O O O O O O O Hf Hf Hf Hf O O O O O Y Y O O O Ta O Y O O O O Y O Ta Y Y O O O", "tags": "1001111100110100100000001010110110011001000101000001100100111100111110012212212222211111122211212111212122211212122211221122112121112212122211111111111111111111111111", "positions_angstrom": [[5.846, 5.433, 9.776], [6.033, 1.217, 6.228], [3.886, 8.082, 8.543], [4.133, 4.82, 12.166], [7.586, 2.717, 15.861], [9.66, 7.674, 10.644], [8.834, 0.609, 14.797], [6.726, 4.112, 10.161], [4.447, 2.524, 7.954], [1.002, 2.716, 5.191], [3.136, 3.509, 12.105], [0.578, 6.159, 12.171], [8.086, 0.843, 7.913], [1.446, 7.996, 9.643], [3.244, 1.565, 8.484], [6.092, 9.52, 7.76], [3.288, 6.103, 12.724], [9.304, 9.105, 7.962], [6.905, 5.936, 5.956], [1.547, 9.244, 5.794], [5.449, 5.414, 8.206], [9.769, 4.477, 8.423], [0.288, 3.91, 7.323], [2.596, 6.413, 5.917], [4.517, 1.268, 11.552], [10.462, 9.365, 5.515], [7.82, 10.03, 10.261], [6.982, 0.121, 6.93], [5.306, 4.512, 13.214], [4.489, 5.19, 10.645], [2.14, 1.703, 5.805], [8.796, 5.217, 11.288], [1.958, 10.087, 12.733], [4.805, 9.402, 8.731], [7.857, 9.764, 5.861], [9.051, 3.371, 9.318], [1.352, 9.76, 14.169], [8.753, 5.523, 7.733], [1.642, 5.239, 5.319], [3.078, 2.045, 11.483], [5.622, 3.816, 6.055], [9.032, 7.354, 5.898], [8.516, 5.862, 6.169], [7.139, 6.688, 14.896], [4.952, 2.414, 6.403], [8.845, 1.719, 16.02], [9.152, 8.893, 6.327], [4.192, 6.049, 5.898], [2.104, 0.169, 5.253], [2.278, 7.878, 5.212], [9.487, 4.816, 5.308], [2.676, 1.992, 9.925], [10.282, 10.286, 9.8], [5.515, 5.344, 6.57], [2.284, 7.912, 8.295], [5.102, 9.473, 10.323], [2.138, 6.531, 7.472], [2.01, 1.713, 7.442], [8.801, 10.28, 9.01], [0.312, 8.868, 10.39], [10.109, 6.062, 10.873], [8.212, 3.774, 10.679], [3.814, 0.082, 8.321], [1.738, 9.137, 7.398], [0.152, 5.396, 9.51], [1.044, 9.219, 11.764], [6.542, 6.806, 10.177], [8.394, 2.594, 11.705], [4.807, 10.203, 11.725], [0.465, 4.179, 5.733], [3.65, 2.209, 5.456], [6.053, 9.805, 12.65], [7.419, 10.116, 23.441], [2.171, 3.104, 23.458], [10.205, 9.976, 18.299], [2.171, 10.109, 23.446], [4.614, 6.602, 23.507], [7.453, 8.536, 19.401], [6.043, 3.105, 21.967], [9.858, 3.108, 23.504], [7.418, 3.112, 23.434], [0.798, 10.11, 21.974], [9.86, 6.612, 23.498], [9.077, 5.074, 18.188], [6.697, 7.343, 13.465], [3.864, 9.805, 15.596], [6.233, 3.118, 19.814], [4.942, 3.168, 18.091], [7.52, 4.723, 19.37], [2.171, 6.612, 23.457], [4.614, 3.099, 23.502], [0.8, 3.111, 21.983], [2.403, 4.947, 19.358], [1.142, 6.565, 19.809], [10.184, 4.859, 21.689], [9.661, 9.1, 14.679], [2.207, 8.357, 21.495], [6.204, 10.154, 19.834], [3.294, 1.881, 17.506], [6.024, 1.468, 17.855], [7.455, 8.359, 21.49], [2.114, 8.832, 15.99], [10.182, 8.361, 21.683], [3.38, 10.158, 19.203], [2.21, 4.862, 21.502], [8.713, 8.36, 23.072], [3.463, 1.352, 23.08], [7.462, 1.292, 19.302], [6.586, 6.608, 19.73], [7.457, 4.867, 21.485], [2.366, 1.433, 19.353], [4.614, 10.102, 23.505], [9.05, 8.14, 18.268], [9.86, 10.11, 23.497], [8.71, 1.36, 23.068], [7.454, 1.36, 21.483], [0.704, 1.346, 18.257], [8.714, 10.215, 19.66], [10.182, 1.363, 21.684], [4.927, 1.353, 21.683], [4.776, 3.35, 15.811], [3.759, 6.597, 19.54], [4.932, 4.856, 21.692], [3.463, 8.352, 23.08], [8.687, 0.939, 17.478], [5.069, 6.651, 17.902], [8.71, 4.859, 23.072], [2.437, 8.245, 19.364], [6.045, 10.105, 21.972], [3.575, 3.178, 19.629], [10.17, 2.667, 16.207], [0.999, 9.906, 19.871], [2.207, 1.364, 21.495], [4.931, 8.353, 21.689], [1.028, 3.277, 19.84], [7.42, 6.611, 23.451], [1.135, 8.268, 17.794], [0.801, 6.61, 21.98], [6.049, 6.606, 21.977], [3.466, 4.853, 23.085], [10.242, 3.22, 18.208], [8.909, 9.288, 12.896], [6.188, 4.848, 17.87], [8.691, 2.936, 19.441], [3.642, 4.88, 17.599], [1.134, 4.65, 17.622], [2.507, 3.536, 16.177], [4.81, 10.164, 17.615], [7.466, 5.119, 14.804], [2.021, 1.159, 12.358], [5.748, 6.923, 15.778], [1.66, 6.296, 13.752], [3.544, 8.065, 17.48], [4.816, 8.319, 14.223], [0.159, 9.814, 16.288], [6.356, 2.015, 13.656], [8.419, 7.592, 15.459], [6.145, 8.408, 17.894], [7.457, 8.166, 11.488], [3.518, 9.521, 12.532], [6.262, 3.524, 14.668], [7.877, 0.822, 12.692], [10.142, 6.643, 17.198], [1.626, 4.711, 14.565], [0.488, 7.366, 15.016], [2.922, 7.43, 14.776]]}, "run_times": ["melt and quench of 2 cells with the learned potential PET-MAD, 64 runs (166 atoms): 3,038 to 5,411 s each on 4 vCPUs (AMD EPYC).", "r²SCAN relaxation, 128 runs (166 atoms): 117 to 782 s each on 16 vCPUs (AMD EPYC, Intel Xeon).", "HSE06 single point, 4 runs (166 atoms): 373 to 841 s each on 16 vCPUs (AMD EPYC, Intel Xeon)."]}